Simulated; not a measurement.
{"material": "amorphous In₆₀Sn₄₀ oxide", "family": "amorphous oxide semiconductors", "design": {"base": "Sn", "second": "In", "second_percent": 60, "third": null, "third_percent": 0, "fourth": null, "fourth_percent": 0}, "nominal_atomic_percent": {"In": 22.22, "O": 62.96, "Sn": 14.81}, "method": "One cell of this glass, which learned potentials quenched from the melt and DFT then relaxed. One cell's values scatter about the glass's. Springs kept the hot anions from pairing. So fast a quench leaves more disorder than a real glass has, and the composition may really crystallise or unmix. VASP then calculated the cells in r²SCAN+rVV10 at one k-point, without spin. A cell counts as relaxed if no force is over 0.15 eV/Å. A learned potential proposes how the ions follow a strain or a field, and directions in which it slides are pinned. That can leave one cell's modulus a fifth too high. The moduli are Voigt's averages, an upper bound. Neighbours are counted within 1.32 times the cation's usual distance to its three nearest anions, and their means are over the cations. The mean bond length averages each kind of bond's median. The formation energy is from the elements' crystals and molecules, whose runs had their own cutoff and k-meshes, with no correction. The electrons' responses are plain r²SCAN's. ε∞ is from our DFT code, by perturbation theory on a 3×3×3 mesh, with the cells as VASP had relaxed them. The ions' part of κ is VASP's, with Born charges from a finite field at one k-point. The spectrum is VASP's, of independent electrons on a 3×3×3 mesh, with the empty bands raised by HSE06's shift. Tauc's line is fitted where α is 30,000 to 200,000 per cm, and no gap is given where it ends well below the cells' lowest transitions. The index is at 633 nm, from our DFT code's ε∞, with that spectrum's dispersion.", "check_against_measurements": {"summary": "Against measurements on dense films and bulk glasses of oxides and oxynitrides, this method's mean error, and its root-mean-square error in a change, were: density 1% low and 5% (45 cases); Young's modulus 18% low and 21% (29 cases); index 1% high and 3% (34 cases); dielectric constant κ 3% low and 37% (76 cases); Tauc gap 13% low and 23% (31 cases, and 1 with no value). Over amorphous materials of all sorts, they were 1% high and 2% for 50 bond lengths, and 1% high and 13% for 53 coordination numbers. No formation energy or thermal conductivity was compared. Those cases had ε∞ from VASP's finite field at one k-point, so the index and κ with our DFT code's ε∞ haven't been compared with measurements.", "properties": {"density": {"bar": "met", "least_change_taken_as_resolved": "12%"}, "Young's modulus": {"bar": "missed, with an error in a change of 21% (23% among films), against a bar of 11% and 64% for predicting no change", "least_change_taken_as_resolved": "26%"}, "refractive index": {"bar": "missed, with an error in a change of 4.1% among films, against a bar of 3.5% and 19% for predicting no change", "least_change_taken_as_resolved": "7%"}, "dielectric constant κ": {"bar": "missed, with an error in a change of 37% (45% among films), against a bar of 15% and 90% for predicting no change", "least_change_taken_as_resolved": "57%"}, "mean bond length": {"bar": "missed, with an error in a change of 2.7% among films, against a bar of 2% and 22% for predicting no change", "least_change_taken_as_resolved": "4%"}, "mean coordination number": {"bar": "missed, with an error in a change of 13% (15% among films), against a bar of 10% and 69% for predicting no change", "least_change_taken_as_resolved": "17%"}}}, "atoms_in_the_cell": {"In": 22, "O": 63, "Sn": 15}, "density_g_per_cm3": 6.757, "youngs_modulus_gpa": 120.231, "mean_coordination": 5.811, "mean_bond_length_angstrom": 2.128, "formation_energy_ev_per_atom": -1.785, "static_dielectric_constant": 16.167, "refractive_index": 2.153, "bulk_modulus_gpa": 128.697, "shear_modulus_gpa": 44.719, "electronic_dielectric_constant": 4.378, "hse06_gap_between_levels_at_gamma_ev": 2.357, "failures": [], "structure_from_the_learned_potential": {"cubic_cell_side_angstrom": 10.945, "positions_angstrom": {"In": [[3.606, 10.697, 10.304], [5.629, 10.926, 7.472], [5.605, 1.314, 4.55], [0.553, 1.098, 5.897], [10.727, 4.429, 6.01], [4.798, 8.774, 4.252], [0.648, 4.625, 9.22], [7.903, 10.078, 4.69], [2.886, 5.633, 3.035], [2.893, 6.032, 6.628], [8.332, 10.1, 9.092], [10.373, 7.51, 7.267], [2.424, 0.34, 2.807], [1.52, 8.282, 1.86], [7.762, 6.695, 5.25], [2.203, 3.067, 0.483], [9.825, 1.868, 3.525], [1.986, 8.023, 9.341], [3.177, 2.321, 7.796], [8.475, 1.964, 7.063], [7.234, 6.216, 1.271], [5.496, 7.597, 7.674]], "O": [[7.223, 3.671, 7.183], [8.431, 5.993, 10.296], [6.742, 9.207, 8.008], [10.188, 0.717, 7.546], [1.583, 10.208, 5.096], [3.618, 1.55, 3.988], [8.622, 10.094, 2.607], [6.495, 8.155, 1.902], [5.17, 9.771, 0.342], [9.82, 2.631, 5.55], [0.361, 6.674, 9.647], [0.041, 3.776, 0.116], [4.667, 1.123, 9.107], [3.679, 7.864, 5.936], [9.58, 5.711, 4.761], [5.857, 6.07, 6.143], [5.836, 3.459, 4.418], [6.009, 10.507, 3.361], [8.592, 6.408, 7.226], [1.682, 2.912, 6.24], [9.476, 8.524, 5.543], [2.553, 4.738, 10.22], [7.174, 5.78, 3.393], [7.308, 0.946, 8.612], [9.94, 0.332, 10.144], [0.994, 1.749, 3.789], [8.06, 3.219, 9.839], [0.524, 10.214, 2.53], [9.576, 3.94, 2.642], [9.867, 0.093, 4.758], [2.871, 8.108, 0.257], [9.665, 8.57, 8.905], [1.302, 8.48, 7.398], [9.345, 6.735, 1.642], [3.626, 6.795, 8.58], [1.68, 10.125, 9.845], [6.694, 8.454, 5.092], [2.67, 1.062, 0.829], [7.73, 1.923, 3.534], [5.201, 6.251, 0.391], [9.889, 4.065, 8.051], [1.589, 2.379, 9.269], [7.141, 0.613, 5.964], [10.943, 8.792, 0.519], [9.888, 1.521, 1.479], [4.86, 2.133, 6.53], [7.019, 1.023, 0.639], [3.306, 9.377, 2.648], [0.615, 7.625, 3.704], [4.955, 3.415, 10.435], [1.049, 4.752, 4.187], [6.175, 5.81, 8.789], [3.55, 4.748, 5.041], [4.278, 7.064, 2.997], [2.872, 3.688, 2.375], [1.27, 6.137, 1.778], [3.984, 9.476, 8.331], [2.031, 0.478, 7.418], [0.92, 5.742, 7.177], [3.946, 4.347, 7.739], [8.303, 9.369, 0.142], [4.474, 10.4, 5.723], [7.35, 4.008, 1.265]], "Sn": [[10.587, 5.796, 2.995], [6.332, 2.072, 10.069], [4.458, 5.207, 9.7], [10.875, 9.343, 4.352], [7.437, 3.843, 3.275], [6.859, 10.149, 1.509], [9.164, 3.227, 0.637], [0.607, 0.611, 9.015], [2.809, 9.627, 6.653], [4.598, 8.0, 1.211], [9.724, 7.475, 10.645], [9.944, 10.466, 1.07], [8.046, 4.981, 8.549], [2.414, 3.13, 4.316], [5.414, 4.12, 6.265]]}}, "structure_relaxed_by_dft": {"cubic_cell_side_angstrom": 10.931, "positions_angstrom": {"In": [[3.617, 10.684, 10.297], [5.616, 10.923, 7.461], [5.597, 1.308, 4.545], [0.55, 1.096, 5.885], [10.713, 4.42, 6.006], [4.795, 8.75, 4.245], [0.649, 4.619, 9.21], [7.885, 10.052, 4.693], [2.879, 5.625, 3.046], [2.896, 6.027, 6.624], [8.325, 10.101, 9.08], [10.356, 7.499, 7.247], [2.426, 0.334, 2.804], [1.52, 8.262, 1.852], [7.749, 6.682, 5.234], [2.25, 3.072, 0.477], [9.795, 1.864, 3.521], [1.989, 8.01, 9.327], [3.172, 2.324, 7.788], [8.456, 1.96, 7.046], [7.229, 6.211, 1.267], [5.524, 7.588, 7.643]], "O": [[7.197, 3.664, 7.171], [8.439, 5.96, 10.289], [6.73, 9.211, 8.027], [10.167, 0.71, 7.534], [1.573, 10.19, 5.081], [3.614, 1.545, 3.986], [8.626, 10.049, 2.616], [6.493, 8.14, 1.923], [5.172, 9.739, 0.337], [9.785, 2.636, 5.532], [0.361, 6.664, 9.636], [0.053, 3.775, 0.126], [4.652, 1.147, 9.101], [3.645, 7.855, 5.898], [9.572, 5.709, 4.761], [5.838, 6.066, 6.12], [5.825, 3.455, 4.403], [6.0, 10.486, 3.357], [8.575, 6.392, 7.21], [1.67, 2.917, 6.235], [9.456, 8.508, 5.525], [2.556, 4.749, 10.203], [7.172, 5.773, 3.385], [7.297, 0.958, 8.608], [9.937, 0.33, 10.133], [0.987, 1.753, 3.773], [8.041, 3.214, 9.826], [0.528, 10.209, 2.517], [9.556, 3.936, 2.642], [9.848, 0.098, 4.759], [2.873, 8.085, 0.255], [9.626, 8.542, 8.884], [1.285, 8.495, 7.392], [9.339, 6.732, 1.645], [3.64, 6.805, 8.561], [1.683, 10.113, 9.844], [6.668, 8.438, 5.136], [2.717, 1.071, 0.84], [7.699, 1.904, 3.505], [5.209, 6.254, 0.377], [9.876, 4.048, 8.039], [1.588, 2.376, 9.272], [7.133, 0.61, 5.956], [10.929, 8.776, 0.519], [9.84, 1.512, 1.474], [4.848, 2.124, 6.516], [6.971, 1.019, 0.651], [3.306, 9.355, 2.644], [0.6, 7.616, 3.697], [4.952, 3.429, 10.447], [1.05, 4.746, 4.183], [6.18, 5.807, 8.777], [3.551, 4.729, 5.045], [4.286, 7.037, 2.994], [2.896, 3.684, 2.374], [1.272, 6.12, 1.773], [3.985, 9.485, 8.31], [2.029, 0.481, 7.406], [0.922, 5.742, 7.166], [3.946, 4.34, 7.741], [8.282, 9.36, 0.143], [4.468, 10.389, 5.702], [7.329, 4.003, 1.257]], "Sn": [[10.574, 5.787, 2.992], [6.318, 2.076, 10.067], [4.46, 5.214, 9.684], [10.852, 9.338, 4.334], [7.412, 3.832, 3.257], [6.851, 10.128, 1.513], [9.158, 3.233, 0.632], [0.612, 0.608, 9.001], [2.807, 9.616, 6.634], [4.597, 7.983, 1.216], [9.713, 7.46, 10.628], [9.929, 10.447, 1.069], [8.036, 4.969, 8.536], [2.411, 3.121, 4.31], [5.397, 4.116, 6.246]]}}, "run_times": ["r²SCAN response to a field in our DFT code, 4 runs (97 to 100 atoms): 28 s each on one H100."]}